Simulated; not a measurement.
{"formula": "NdAuAl", "space_group": "Pnma", "property": "surface energy and work function", "of": {"face": "(1 0 0)", "termination": "Nd, with Al at 1.23 Å beneath it as cut"}, "method": {"name": "r²SCAN on a slab", "program": "our DFT code", "known_error": "In our r²SCAN tests, work functions were 0.2 eV too low on average and up to 0.7 (37 faces of 16 crystals), and five elements' mean surface energies within 21% of measurement; compounds' are untested."}, "notes": ["The surface stress is rough: in our test on one face of a metal, it went from 0.8 to 1.9 N/m with the mesh and the thickness.", "The cut parts a slightly buckled plane of atoms, and a face that ends in the whole plane can have very different values.", "The cut breaks 16.9 Nd–Al (3.18 to 3.32 Å), 16.9 Nd–Au (3.34 to 3.48 Å), 11.3 Nd–Nd (3.80 to 3.85 Å) and 5.6 Au–Al (2.82 Å) bonds per nm², for the two new faces together.", "The slab is bare and stoichiometric. A learned potential (PET-OMat) chose its cut and starting positions, from which r²SCAN relaxed it. A reconstruction may have been missed, and no other thickness was tried.", "The values leave out spin–orbit coupling.", "The remaining notes are on the crystal's structure and ground state.", "Nd is calculated as trivalent, with its 4f electrons held in the core, so their moment and levels are left out. Its PAW file is pslibrary's, regenerated with an added f projector that was set by agreement with VASP.", "The ground state's values with spin–orbit coupling are our DFT code's without it, plus the changes that VASP finds in r²SCAN, since our DFT code can't add it with our PAW files that hold 4f electrons in the core."], "caution": "The crystal's structure or ground state is in some doubt; see the notes after the results.", "values": {"surface_energy_J_per_m2": 1.26, "work_function_eV": 2.37, "tensile_surface_stress_averaged_over_directions_N_per_m": 0.6, "outer_atoms_move_out_from_slab_middle_A": {"Nd": -0.28}}, "structure": {"cell": {"a": 7.501, "b": 4.561, "c": 7.789}, "sites": [["Nd", "4c", 0.0095, 0.25, 0.195], ["Au", "4c", 0.2975, 0.25, 0.9078], ["Al", "4c", 0.1728, 0.25, 0.5807]], "relaxed_in": "r²SCAN", "starting_structure": "a calculated one from the Materials Project", "slab": {"atoms": 24, "thickness_A": 15.0, "surface_cell": {"a": 4.56, "b": 7.79, "gamma": 90.0}}}, "ground_state": {"method": "r²SCAN", "program": "our DFT code", "energy_above_hull_meV_per_atom": 0, "magnetic_order_without_4f_moments": "none"}, "notes_on_the_results": {"notes": ["The remaining notes are on the crystal's structure and ground state.", "Learned potentials relaxed some other structures of this formula and put them higher, and DFT didn't calculate them, so one may still be lower."]}, "run_times": {"this_property": ["The learned potential PET-OMat, first guess at the structure, which DFT may not use (12 atoms): 11 s on 4 vCPUs (AMD EPYC).", "The learned potential PET-OMat, screening and relaxations of candidate slabs, 3 runs (at most 112 atoms): from 41 s (1 face) to 4.2 min (14 faces) on 16 vCPUs (AMD EPYC), summing to 5.7 min.", "Our DFT code, r²SCAN relaxation in a fixed cell, 3 runs (24 atoms, cell with vacuum): from 47 s (40 k-points, 5 steps) to 1.7 min (40 k-points, 6 steps) on 16 vCPUs (Intel Xeon), summing to 3.4 min.", "Our DFT code, r²SCAN single point, 6 runs: from 15 s (12 atoms, 864 k-points) to 51 s (24 atoms, 96 k-points, cell with vacuum) on 16 vCPUs, summing to 3.1 min.", "Together these used 3.3 vCPU-hours.", "These runs were for 3 cuts of its faces together."]}}